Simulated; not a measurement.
{"formula": "Rb3Bi", "space_group": "Fm-3m", "property": "orbital make-up of the electronic states", "method": {"name": "r²SCAN+rVV10, with Löwdin's projections of the states", "program": "our DFT code", "known_error": "In our tests on 61 crystals, our DFT code and VASP agreed within 0.05 eV on a centre and 1 point on a share nine times in ten, but another choice of orbitals often changes a share by 10 to 60% of itself, and typically moves a centre by 0.1 eV, or by 0.3 for an early metal's d and 0.7 for a metal's p."}, "notes": ["Our DFT code projects the states on free atoms' orbitals, made orthogonal by Löwdin's method, and our own script averages over energy, so counts and shares are approximate.", "A shell's centre is the mean energy of the middle 80% of its filled states, over all its element's atoms, and its marks are the means around their 10% and 90% points. Its count includes its share of the bonds, so a formally empty shell has one too.", "Energies are from the valence-band top, and states are counted down to −17 eV. A shell may have gaps between its marks, so its centre is a mean and needn't be a level. Weight in a distant band can pull a mark far out, and the centre too.", "The shares of the highest filled and the lowest empty state are means over any states that are degenerate with them. Those within 0.3 eV can differ, since a flatter band nearby can outweigh that state.", "These states are calculated without spin–orbit coupling, which would split Bi 6p and Rb 4p, and could mix or swap the make-up of the band edges.", "The remaining notes are on the crystal's structure and ground state.", "The ground state's two gaps alone don't show whether spin–orbit coupling has inverted the bands.", "Without spin–orbit coupling, the gap in r²SCAN+rVV10 of a compound of Pb, Bi or Po can be far wider than the real one, as it is in PbTe and Bi₂Te₃.", "With spin–orbit coupling a gap in r²SCAN+rVV10 is usually too narrow, unless the bands are inverted, so it needn't be nearer the real one than the gap without."], "caution": "Some of these results are doubtful; see the notes after them.", "structure": {"cell": {"a": 8.893}, "sites": [["Rb", "4a", 0, 0, 0], ["Rb", "8c", 0.25, 0.25, 0.25], ["Bi", "4b", 0.5, 0.5, 0.5]], "relaxed_in": "r²SCAN+rVV10", "starting_structure": "a calculated one from the Materials Project"}, "values": {"filled_shells": {"Rb 4p": {"electrons_per_atom": 6.0, "centre_eV": -12.43, "lower_mark_eV": -13.2, "upper_mark_eV": -12.0}, "Bi 6s": {"electrons_per_atom": 1.8, "centre_eV": -8.92, "lower_mark_eV": -9.0, "upper_mark_eV": -8.9}, "Bi 6p": {"electrons_per_atom": 4.7, "centre_eV": -0.36, "lower_mark_eV": -0.9, "upper_mark_eV": -0.1}}, "shares_within_0.3_eV_of_the_valence_band_top_percent": {"Bi 6p": 90, "the rest": 10}, "shares_within_0.3_eV_of_the_conduction_band_bottom_percent": {"Bi 6s": 18, "Bi 6p": 12, "the rest": 69}, "shares_of_the_highest_filled_state_percent": {"Bi 6p": 95, "the rest": 5}, "shares_of_the_lowest_empty_state_percent": {"Bi 6s": 21, "the rest": 79}}, "ground_state": {"method": "r²SCAN+rVV10", "program": "our DFT code", "energy_above_hull_meV_per_atom": 0, "magnetic_order": "none"}, "notes_on_the_results": {"notes": ["The highest energy at which Rb 4p holds most of the states is −12.02 eV, and the next band begins 2.95 eV above that.", "At the conduction-band bottom the band is so light that few k-points lie near it, so the shares within 0.3 eV of it may be off by 10 points.", "The rest of the states lies in shells that aren't named, such as most elements' outer s, or in no orbital, as between the atoms. At the conduction-band bottom it is so large that the named shells are a poor description. Most metals' empty p shells aren't projected on, so their neighbours' counts and shares take in part of that weight."]}, "run_times": {"this_property": ["Our DFT code, r²SCAN+rVV10 single point with density of states (4 atoms, 6×6×6 k-mesh, 11×11×11 k-mesh for the density of states): 13 s on 4 vCPUs (AMD EPYC)."]}}